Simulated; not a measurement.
{"film": "amorphous In–Ga–Zn oxide (In:Ga:Zn = 2:1:1)", "defect": "one F in place of an O", "series": "F atoms in place of O in amorphous In–Ga–Zn oxide (In:Ga:Zn = 2:1:1), from site to site", "method": "Plane-wave PAW DFT in our DFT code, at the one k-point (¼, ¼, ¼) and at the film's own fixed lattice. r²SCAN found the structures, with the middle of a smooth cutoff at 330 eV in the searches and then at 540 eV. HSE06, DD-PBE0 and HISS are single points at those structures, at 510 eV. DD-PBE0 has 1/ε∞ = 0.267 of exact exchange, by the film's calculated ε∞, and HISS is a double range-separated hybrid. An even number of electrons was relaxed without spin, and then tested for a lower magnetic state in r²SCAN, but not in the hybrids. \"HSE06, relaxed\" is no single point, but has each structure converged again in HSE06. At each charge DFT relaxed starting structures about the site. Where a first round of those gave a form of the wanted sort, with an even number of electrons, a learned potential proposed more. The lowest form of that sort was taken, which needn't be the lowest in the cell. Where hops were searched, it then settled, step by step, into any lower minimum that it reaches with its charge kept, either over less than 0.2 eV or, if that minimum is no hop away, by a way no higher than its lowest hop. The film wasn't annealed about it. At +1 it's the ion F⁻ at the chosen O's site, or within 2.5 Å of it. At −1, r²SCAN searched for a form that traps two further electrons on metals, of which one lies within 4.2 Å of that site or of the ion. Where there is none, or the level (+1/−1) lies over the conduction edge, it's a shallow donor as far as this search shows, and any such trap is at most metastable. Its starts had the ion at or beside its site, so that form and level are for an ion that has had no time to diffuse away. Parting into a neutral vacancy and a distant ion is often lower, and is estimated apart, where both were calculated. That adds the vacancy's formation energy to that of the added ion that is its cell's lowest in r²SCAN, with no interaction or barrier. Charge 0 wasn't searched, since all three traps of one electron that we tested gave it to the band in a larger cell. A formation energy has the Fermi level at the same method's conduction edge, counts F from ½F₂ and O from ½O₂ at rest, and has Kumagai and Oba's correction for a charge's images. A level (q/q′) is the Fermi level at which those charges' lowest forms tie. Unless they say otherwise, levels are counted from the same method's conduction edge in the perfect cell, with its atoms at rest, so a positive one is in the band. The valence edge is that cell's highest filled level, and a level under it means that the holes would rather be in the band. Two charges' forms may lie at different places, and what is calculated from both then includes the energy of that move. The edges are from a 2×2×2 mesh through Γ. Electrons that spread over more than a quarter of the atoms are the band's, and give no value. Atoms' charges and spins, lengths and harmonic wavenumbers are r²SCAN's, the last with all but the defect's own atoms held. A free energy adds the ideal gases, those atoms' modes and an O₂'s spin states, less the chosen O's three modes for each O of the film that those atoms include or replace, and no other change in the film's vibrations or edges. To see whether the glass itself had relaxed, each of r²SCAN's forms was undone and relaxed, which can miss a gain. A form one hop away wasn't, and may include one. It's the end of a hop that was recorded, and others may end lower. In, Ga and Zn count as bonded to O, F or N within 2.65, 2.35 and 2.5 Å, and to Cl within 0.35 more. Two anions are bonded within 2.1 Å, or 2.3 with Cl. A metal's count of O leaves out an added O₂. Its bond to O is broken or made if it passes that length by 0.15 Å on both sides. Coordinates are in Å from the middle of the defect's anions, or from the O that has most of a lone hole, as are a form's distances to the chosen site and to other forms. The film's change leaves out any atom that is added or taken out, with its bonds.", "film's_making": "The film is modelled by 8 cubic, periodic and stoichiometric cells of 171 atoms, with no surface and no hydrogen of their own. A learned potential cooled each from a melt, at 10 K/ps from 1,900 to 700 K, at no pressure. r²SCAN relaxed the cells to zero pressure, though a cube keeps a shear stress of about 1 GPa, and aged them: it put a vacancy (neutral, and +2) or a proton at each O, or a hydride beside each metal atom, relaxed, undid that and relaxed again, and kept any form that was over 0.04 eV lower with no O–O or metal–metal bond. A wider search can still find lower ones. A sputtered or ALD film isn't made so, and its structure may differ.", "known_errors": "At 30 sites of ten such defects in three compositions, r²SCAN's search was repeated with up to twice the starts and other random shakes. Of their 55 forms, 51 kept their energy within 0.05 eV. The other four differed by 0.3 to 0.5 eV (20 to 35% of r²SCAN's mean gap), two each way, so a search can miss a lower form. The two that fell were among the five traps beside F or Cl, so the level (+1/−1) may well be too high, there by 0.15 eV. In cells four times as large, relaxed again in r²SCAN at the lower cutoff and with no new search, 55 formation energies moved by 0.13 eV, and 39 levels by 0.12 (root mean squares; both about 9% of that gap). Those of charged added O, of two holes and of two trapped electrons moved by up to 0.5. At the same structures, 16 r²SCAN levels differed in VASP by 0.04 eV, and 47 formation energies by 0.08 (root mean squares; 3 and 6% of that gap). From each method's conduction edge, 27 two-electron levels of added O, and of N, F or Cl in an O's place, lay on average 0.60 eV higher in r²SCAN than in the RPA with G₀W₀'s edge, and 0.42 higher in HSE06 (20 and 14% of G₀W₀'s gap). DD-PBE0's and HISS's differed from the RPA's by 2 and 4% of it (root mean squares).", "lab_check": "No energy or level of this defect in an amorphous film was compared with a measurement, so those and their trends with composition are unchecked. In crystals, the enthalpies of making ZnF₂ and GaF₃ from their metals' oxides and F₂, with O₂ given off, were compared with measured ones, at 298 K and with r²SCAN's harmonic modes. HSE06's were 2.5% off (0.05 eV for each F; a root mean square), within our bar of 0.2 eV, r²SCAN's and DD-PBE0's 3%, and HISS's 6%. In crystalline In₂O₃ and ZnO, r²SCAN's search found no form that traps further electrons. That agrees with measured films of In₂O₃ and (Mg,Zn)O, in which F is a shallow donor, though most of their F gives no carrier. HSE06's gap of amorphous InGaZnO₄ is 21% under measured ones, and DD-PBE0's and HISS's are 8 to 9% over.", "cell": {"atoms": "In36 Ga18 Zn18 O99", "side_Å": 13.0, "film's_density_g/cm³": 6.1}, "site": "cell 6, site 99 (In2Ga), an O that was chosen at random, apart from its cell's others", "that_O_in_the_perfect_film": {"its_metals_(and_how_many_O_each_has)": "Ga at 1.87 Å (4 O), In at 2.05 Å (5 O), In at 2.14 Å (6 O)", "Bader_charge_e": -1.28, "electron's_potential_energy_over_the_mean_at_O_eV": -0.15, "atoms_within_3.5_Å_of_it_xyz": "O 0.00 0.00 0.00; Ga -1.39 1.25 -0.11; In 1.99 0.35 -0.30; In -0.99 -1.39 -1.29; O -2.39 0.23 -1.30; O -2.07 1.52 1.55; O -0.78 2.84 -0.81; O -0.14 -0.11 -3.05; O 0.86 -2.50 -1.73; O 2.97 -1.55 -0.30; O 2.17 2.60 -0.47"}, "cell's_gap_eV": {"r²SCAN": 1.04, "HSE06": 2.12, "DD-PBE0": 2.97, "HISS": 3.05, "HSE06, relaxed": 2.19}, "calculated_static_permittivity_in_the_correction": 13.8, "charges": [{"charge": "+1", "starting_structures": "23", "it_is": "a fluoride ion", "its_anions": [{"atom": "F", "its_metals_(and_how_many_O_each_has)": "Ga at 2.02 Å (3 O), In at 2.16 Å (4 O), In at 2.34 Å (5 O)", "Bader_charge_e": -0.79}], "from_the_chosen_site_Å": 0.12, "film's_change": {"furthest_move": "Ga by 0.20 Å"}, "atoms_within_3.5_Å_xyz": "F 0.00 0.00 0.00; Ga -1.60 1.23 -0.16; In 2.11 0.31 -0.37; In -1.08 -1.57 -1.37; O -2.42 0.06 -1.28; O -2.11 1.40 1.53; O -0.83 2.72 -0.85; O -0.19 -0.23 -2.99; O 0.80 -2.58 -1.70; O 2.12 2.48 -0.48; O 2.94 -1.63 -0.33", "its_own_atoms'_wavenumbers_cm⁻¹": [379, 237, 219], "formation_energy_eV": {"r²SCAN": -0.68, "HSE06": -0.46, "DD-PBE0": -0.1, "HISS": -0.07, "HSE06, relaxed": -0.41}, "of_which_the_images'_correction_in_r²SCAN_eV": 0.12, "to_add_for_a_free_energy_eV": {"against": "1 bar of F₂ and 0.2 bar of O₂"}}, {"charge": "−1", "starting_structures": "43, of which 26 shared their charge with a band, or had no bond to hold it", "it_is": "a fluoride ion, with two electrons trapped near it", "its_anions": [{"atom": "F", "its_metals_(and_how_many_O_each_has)": "Ga at 1.99 Å (3 O), In at 2.22 Å (3 O), Zn at 2.24 Å (3 O)", "Bader_charge_e": -0.81}], "trapped_electrons": {"of_the_highest_filled_level": "In with 3 O has 21% (and gains 0.55 e), In with 5 O has 17% (and gains 0.53 e)", "closest_of_those_metals": "In–In at 2.91 Å, against 3.60 in the perfect film"}, "from_the_chosen_site_Å": 1.55, "film's_change": {"furthest_move": "In by 1.58 Å", "move_over_0.5_Å": "2 In and 4 O", "bonds_broken": "4 In–O", "bonds_made": "4 In–O"}, "atoms_within_3.5_Å_xyz": "F 0.00 0.00 0.00; Ga -1.78 0.14 -0.89; In 1.00 -1.97 -0.17; Zn 0.47 2.13 -0.51; O -1.06 1.60 -1.72; O -2.55 0.30 0.72; O 0.21 2.52 1.34; O 2.89 -0.95 0.19; O 2.07 1.79 -1.47; In 0.35 1.06 2.93; O -0.70 -0.76 3.15; O 2.31 0.59 2.41; O -2.61 -1.04 -2.01", "its_own_atoms'_wavenumbers_cm⁻¹": [365, 270, 186], "trapped_electrons'_Kohn–Sham_level_from_the_conduction_edge_eV": {"r²SCAN": -0.65, "HSE06": -1.28, "DD-PBE0": -2.06, "HISS": -1.85, "HSE06, relaxed": -1.34}, "formation_energy_eV": {"r²SCAN": 0.55, "HSE06": 0.43, "DD-PBE0": 0.08, "HISS": 0.26, "HSE06, relaxed": 0.4}, "of_which_the_images'_correction_in_r²SCAN_eV": 0.07, "to_add_for_a_free_energy_eV": {"against": "1 bar of F₂ and 0.2 bar of O₂"}}], "between_the_charges'_forms_in_r²SCAN_Å": {"+1 and −1": 1.4}, "levels_from_the_conduction_edge_eV": {"(+1/−1)": {"r²SCAN": 0.61, "HSE06": 0.45, "DD-PBE0": 0.09, "HISS": 0.16, "HSE06, relaxed": 0.4}}, "stablest_of_these_charges_at_the_conduction_edge,_before_any_hop": {"r²SCAN": "+1", "HSE06": "+1", "DD-PBE0": "+1", "HISS": "+1", "HSE06, relaxed": "+1"}, "those_methods_agree_on_it": true, "formation_energy_of_this_site's_bare_vacancy,_before_any_settling_elsewhere,_by_charge_eV": {"+2": {"r²SCAN": 4.21, "HSE06": 4.5, "DD-PBE0": 5.27, "HISS": 5.72, "HSE06, relaxed": 4.57}, "0": {"r²SCAN": 3.69, "HSE06": 3.49, "DD-PBE0": 3.53, "HISS": 3.93, "HSE06, relaxed": 3.49}}, "energy_of_filling_it_from_½F₂,_with_electrons_at_the_conduction_edge_eV": {"from charge 0 to +1": {"r²SCAN": -4.37, "HSE06": -3.95, "DD-PBE0": -3.63, "HISS": -4.0, "HSE06, relaxed": -3.9}, "from charge +2 to +1": {"r²SCAN": -4.89, "HSE06": -4.95, "DD-PBE0": -5.36, "HISS": -5.78, "HSE06, relaxed": -4.98}}, "if_it_parts_into_that_vacancy_and_a_distant_ion": {"added_ions_compared_in_this_cell": 2, "formation_energy_of_the_lowest_at_−1_eV": {"r²SCAN": -2.92, "HSE06": -2.84, "DD-PBE0": -3.24, "HISS": -3.49, "HSE06, relaxed": -2.88}, "its_sum_with_the_neutral_vacancy's_eV": {"r²SCAN": 0.77, "HSE06": 0.65, "DD-PBE0": 0.29, "HISS": 0.43, "HSE06, relaxed": 0.61}, "that_sum_over_the_searched_form_at_−1_eV": {"r²SCAN": 0.22, "HSE06": 0.21, "DD-PBE0": 0.21, "HISS": 0.18, "HSE06, relaxed": 0.22}, "level_(+1/−1)_with_that_sum,_from_the_conduction_edge_eV": {"r²SCAN": 0.72, "HSE06": 0.55, "DD-PBE0": 0.19, "HISS": 0.25, "HSE06, relaxed": 0.51}}, "notes": ["At charge −1, the film doesn't go back once the defect is undone, but in r²SCAN stays 0.56 eV over where it began.", "In r²SCAN, HSE06, DD-PBE0, HISS and relaxed HSE06 it's a shallow donor here, unless the ion can leave its site behind, and this form at −1 is at most metastable."], "note_on_the_runs": "A run of rough relaxations has up to four, with the time of all and the steps of the longest.", "run_times": ["rough r²SCAN relaxations of a search, in our DFT code, 28 runs (171 atoms): 129 to 2,813 s each on 4 vCPUs (AMD EPYC, Intel Xeon).", "relaxations with a learned potential, and not DFT (171 atoms): 5 s on one shared H100.", "r²SCAN relaxation and single point, in our DFT code, 4 runs (171 atoms): 169 to 515 s each on 8 vCPUs (AMD EPYC, Intel Xeon).", "single points in HSE06, DD-PBE0, HISS, with the search for lower states, in our DFT code, 2 runs (171 atoms): 52 to 71 s each on one H100.", "HSE06 relaxation and single point, in our DFT code, 2 runs (171 atoms): 24 to 31 s each on one H100.", "r²SCAN force constants by finite differences, in our DFT code, 3 runs (171 atoms): 179 to 394 s each on 8 vCPUs (AMD EPYC, Intel Xeon).", "the molecule F₂ in each method, with its modes, in our DFT code (2 atoms): 270 s on 8 vCPUs (AMD EPYC).", "the molecule O₂ in each method, in our DFT code (2 atoms): 291 s on 8 vCPUs (AMD EPYC).", "rough r²SCAN relaxations of a search, in our DFT code (171 atoms): 40 s on 8 vCPUs (AMD EPYC).", "single points in HSE06, DD-PBE0, HISS, with the search for lower states, in our DFT code (171 atoms): 41 s on one H200.", "HSE06 relaxation and single point, in our DFT code (171 atoms): 22 s on one H200.", "single points in r²SCAN, HSE06, DD-PBE0, HISS, with the search for lower states, in our DFT code (171 atoms): 135 s on one H200.", "single points in HSE06, with the search for lower states, in our DFT code (171 atoms): 36 s on one H200."]}